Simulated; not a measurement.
{"formula": "RbLiPbS2", "space_group": "C2/m", "property": "band gap", "method": {"name": "HSE06, without phonons or spin–orbit coupling, but for the values that name the coupling", "program": "dft", "known_error": "In our tests on 150 semiconductors to which it gave 1 to 4 eV, HSE06 missed the measured gap by 0.3 eV on average, and was up to about 1 eV too narrow in ionic ones."}, "notes": ["HSE06's band edges were sought on its k-mesh, at points where the ground state's bands lie at or near their edges, and where its own levels pointed to a narrower gap. So a place that symmetry doesn't fix is usually taken from those bands, and is only rough.", "The change that spin–orbit coupling makes to the gap is from HSE06 made self-consistent with it.", "In our tests on 16 gaps under 4 eV, HSE06 with the coupling was 0.2 eV narrower than measured on average, and it can be 1 eV narrower in an ionic crystal.", "Coordinates of k are in the reciprocal axes of the conventional cell."], "values": {"band_gap_eV": 2.51, "gap_type": "indirect", "valence_top_at": "near k = (1, 0.17, 0)", "conduction_bottom_at": "zone-boundary point k = (1, 0, 0)", "least_direct_gap_eV": 2.55, "least_direct_gap_at": "zone-boundary point k = (1, 0, 0)", "band_gap_with_spin_orbit_eV": 2.36, "least_direct_gap_with_spin_orbit_eV": 2.4}, "structure": {"cell": {"a": 14.896, "b": 4.204, "c": 9.006, "beta": 86.95}, "sites": [["Rb", "4i", 0.1754, 0, 0.1913], ["Li", "4i", 0.195, 0, 0.5703], ["Pb", "4i", 0.4504, 0, 0.266], ["S", "4i", 0.1486, 0, 0.8346], ["S", "4i", 0.3602, 0, 0.5239]], "relaxed_in": "r²SCAN+rVV10", "starting_structure": "a calculated one from the Alexandria database"}, "ground_state": {"method": "r²SCAN+rVV10", "program": "dft", "energy_above_hull_meV_per_atom": 21, "band_gap_eV": 2.12, "band_gap_with_spin_orbit_eV": 1.97, "magnetic_order": "none"}, "notes_on_the_results": {"notes": ["At their nearest, the two edges' k-points lie 0.25 Å⁻¹ apart."]}, "run_times": {"this_property": ["HSE06 single point with band energies, 2 runs (10 atoms): 14 s (16 k-points, bands at 2 k-points) and 15 s (48 k-points, bands at 4 k-points) on 16 vCPUs.", "HSE06+SOC single point with band energies (10 atoms, 16 k-points, bands at 2 k-points): 34 s on 16 vCPUs (AMD EPYC).", "Together these used 17 vCPU-minutes."]}}